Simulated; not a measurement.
{"formula": "Eu2Mg3H10", "space_group": "C2/m", "property": "relaxed structure and formation energy", "method": {"name": "r²SCAN", "program": "dft", "known_error": "On compounds other than oxides and halides in our tests, it missed measured formation enthalpies by 0.06 eV per atom and volumes by 1.6% on average. Its competing phases and elements may have used any of our builds. Put on one zero, their energies agreed within 0.13 meV per atom in nine of ten, but about one magnetic run in fifty ended in another state."}, "notes": ["The hull is built from a list of measured and predicted phases of these elements, in the same method. Most of those were relaxed by a learned potential and then loosely by DFT, which in a few left the potential's cell as it was.", "The formation energy leaves out zero-point energy, which matters with so much hydrogen.", "A label such as Eu1 counts that element's sites, in the structure's order.", "The measured crystal that matches it was made under high pressure, and may be only metastable at normal pressure.", "The formation energy is relative to distorted bcc Eu (antiferromagnetic in r²SCAN), hcp Mg and H₂ molecules.", "Our list of phases has no other structure of this formula, so none was compared.", "r²SCAN can make the volume of a compound of divalent Eu 5% too small.", "r²SCAN can choose the wrong magnetic order, or give one to a crystal that really has none."], "caution": "Some of these results are doubtful; see the notes after them.", "values": {"formation_energy_eV_per_atom": -0.432, "energy_above_hull_meV_per_atom": 14, "cohesive_energy_eV_per_atom": 2.62, "band_gap_eV": 0.63, "gap_is_direct": true, "least_direct_gap_eV": 0.63, "density_g_per_cm3": 3.89, "volume_Å3_per_atom": 11.02, "magnetic_order": "ferromagnetic", "kind_of_order_is_decided_in_this_method": true, "net_moment_μB_per_formula_unit": 14.0, "dimensions_of_bonding": 3, "is_polar": false, "nearest_neighbours_Å": {"Mg–H": 1.85, "Eu–H": 2.42}, "neighbours": {"Eu1 and Eu2": "12 H at 2.42 to 2.88 Å", "Mg1 and Mg2": "6 H at 1.89 to 1.96 Å [MgH₆ octahedron, angles 79 to 110°]", "Mg3": "6 H at 1.85 to 2.02 Å [MgH₆ octahedron, angles 77 to 103°]", "H1": "2 Mg at 1.96 Å (180° apart) and 4 Eu (2 at 2.84 and 2 at 2.88 Å)", "H2 and H7": "2 Mg at 1.89 to 1.99 Å (97 to 121° apart) and 2 Eu at 2.56 to 2.60 Å", "H3": "2 Mg at 1.90 Å (91° apart) and 1 Eu at 2.52 Å", "H4": "1 Mg at 1.90 Å and 4 Eu (1 at 2.54, 1 at 2.62 and 2 at 2.84 Å)", "H5": "2 Mg at 1.91 and 2.02 Å (170° apart) and 3 Eu (1 at 2.63 and 2 at 2.83 Å)", "H6": "3 Mg (1 at 1.85 and 2 at 1.89 Å)", "H8": "1 Mg at 1.91 Å and 3 Eu (1 at 2.42, 1 at 2.51 and 1 at 2.52 Å)"}, "shortest_distances_of_other_pairs_Å": {"Mg–Mg": 2.71, "Eu–Mg": 3.3, "Eu–Eu": 3.73}, "lowest_mixture_of_other_formulas": [{"formula": "EuMg2H6", "space_group": "P4/mmm", "share_of_atoms": 0.6, "formation_energy_eV_per_atom": -0.418, "structure_is_from": "the Materials Project"}, {"formula": "EuMgH4", "space_group": "Cmc2_1", "share_of_atoms": 0.4, "formation_energy_eV_per_atom": -0.488, "structure_is_from": "the Materials Project"}], "energy_above_that_mixture_meV_per_atom": 14}, "structure": {"cell": {"a": 17.378, "b": 5.62, "c": 7.246, "beta": 110.93}, "sites": [["Eu", "4i", 0.1165, 0, 0.722], ["Eu", "4i", 0.2231, 0, 0.3186], ["Mg", "4g", 0, 0.2415, 0], ["Mg", "4i", 0.3245, 0, 0.9755], ["Mg", "4i", 0.4248, 0, 0.5524], ["H", "4e", 0.25, 0.25, 0], ["H", "4h", 0, 0.2642, 0.5], ["H", "4i", 0.0118, 0, 0.1919], ["H", "4i", 0.2598, 0, 0.7019], ["H", "4i", 0.3638, 0, 0.2579], ["H", "4i", 0.4808, 0, 0.823], ["H", "8j", 0.1151, 0.2244, 0.0337], ["H", "8j", 0.1542, 0.2526, 0.4817]], "relaxed_in": "r²SCAN", "before_relaxation": {"source": "a calculated one from the Materials Project", "space_group": "C2/m", "cell": {"a": 17.358, "b": 5.645, "c": 7.304, "beta": 111.13}, "sites": [["Eu", "4i", 0.1166, 0, 0.7219], ["Eu", "4i", 0.2215, 0, 0.3163], ["Mg", "4g", 0, 0.2411, 0], ["Mg", "4i", 0.3248, 0, 0.9775], ["Mg", "4i", 0.4244, 0, 0.5528], ["H", "4e", 0.25, 0.25, 0], ["H", "4h", 0, 0.2616, 0.5], ["H", "4i", 0.0161, 0, 0.1962], ["H", "4i", 0.2596, 0, 0.7032], ["H", "4i", 0.3644, 0, 0.2595], ["H", "4i", 0.4799, 0, 0.823], ["H", "8j", 0.1148, 0.2215, 0.0287], ["H", "8j", 0.1554, 0.2514, 0.4841]]}}, "measured": ["Measured at an unlisted temperature: a = 17.484 Å, b = 5.723 Å, c = 7.365 Å and β = 111.48° (Kohlmann et al., Journal of Alloys and Compounds 322, 59, 2001; COD 1526701). That crystal had deuterium in place of hydrogen. That crystal was made under high pressure. The relaxed volume is 3.6% smaller. In the measured cell, the relaxed fractional coordinates put every atom but H within 0.12 Å of its measured place, and every H within 0.61 Å."], "notes_on_the_results": {"notes": ["A learned potential took the relaxation's first steps, and DFT finished it. Its relaxation looked for no distortion of lower symmetry, except any that an order of spins or orbitals brings. A separate calculation of its harmonic phonons, in the same method, gave an imaginary mode. That may mean that the crystal would distort at 0 K, but in a metal or a magnet it can also be only an error of that calculation. These values are for the structure as given.", "Through its 12 H, Eu1 shares faces with 4 Eu and 5 Mg, edges with 1 Eu and 2 Mg, and corners with 4 Eu and 2 Mg. Through its 12 H, Eu2 shares faces with 6 Eu and 4 Mg, and corners with 4 Eu and 5 Mg. Through its 6 H, Mg1 shares edges with 2 Eu and 2 Mg, and corners with 2 Eu and 4 Mg (Mg–H–Mg 121 to 128°). Through its 6 H, Mg2 shares faces with 6 Eu, and corners with 1 Eu and 5 Mg (Mg–H–Mg 121 to 180°). Through its 6 H, Mg3 shares faces with 3 Eu, an edge with 1 Mg, and corners with 4 Eu and 3 Mg (Mg–H–Mg 128 to 170°).", "The relaxed crystal is itself among the listed phases, one from the Materials Project, and the Materials Project or the COD lists a sample in its space group.", "The band gap is direct, at the zone-boundary point k = (0, 0, 0.5). Both edges of the gap belong to the majority spin. r²SCAN puts europium's filled 4f states too high, so the real gap may be much wider than r²SCAN's. Here k is in the reciprocal axes of the conventional cell."]}, "run_times": {"relaxation_and_ground_state": ["The learned potential PET-OMat, first guess at the structure, which DFT may not use (30 atoms): 11 s on 4 vCPUs (AMD EPYC).", "r²SCAN single point, 35 runs (spin-polarised): from 8 s (30 atoms, 36 k-points) to 57 s (120 atoms, 24 k-points, light settings) on 16 vCPUs (AMD EPYC), summing to 11 min.", "r²SCAN relaxation (30 atoms, 64 k-points, spin-polarised, 6 steps): 26 s on 16 vCPUs (AMD EPYC).", "r²SCAN single point with band energies, 2 runs (30 atoms, 128 k-points, spin-polarised): 21 s (bands at 11 k-points) and 41 s (bands at 133 k-points) on 16 vCPUs (AMD EPYC).", "Together these used 3.3 vCPU-hours."]}}